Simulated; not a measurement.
{"formula": "BN", "space_group": "F-43m", "property": "the volume at which its energy is least, and the bulk modulus", "method": {"name": "AFQMC on the volume, starting from the crystal as relaxed in r²SCAN", "program": "Our DFT code; VASP 6.6.1", "by_quantity": ["bulk modulus: AFQMC, under hydrostatic pressure; in a supercell of 8 atoms, carried to the infinite crystal by the RPA", "volume: AFQMC; in a supercell of 8 atoms, carried to the infinite crystal by the RPA"], "in_general": "Auxiliary-field quantum Monte Carlo (AFQMC), without a constraint, in a supercell of up to 168 electrons, carried to the infinite crystal by Hartree–Fock and the random-phase approximation (RPA). It takes three volumes, without vibrations. For twelve simple crystals its volumes lay 0.9% above the measurements in Goldzak et al. (2022) on average, and r²SCAN's 1.2%. Its bulk moduli missed by 2% (at most 8%), and r²SCAN's by 3%. Our DFT code does the random walk, with harder atomic datasets than a ground state's, at their own cutoff. VASP gives Hartree–Fock and the RPA. Our own scripts choose the supercells, extrapolate in the basis and the k-mesh, and add the parts.", "caveats": ["Our DFT code calculated the energy by auxiliary-field quantum Monte Carlo (AFQMC) at 5.32, 5.88 and 6.50 Å³ per atom, in a supercell of 8 atoms at one k-point, with a basis made from PBEsol's orbitals. VASP carried it to the infinite crystal by the random-phase approximation (RPA) on Hartree–Fock orbitals.", "The errors are judged from the walk's noise, and from our tests on other crystals against measurements and in larger supercells."]}, "notes": ["Our DFT code calculated the energy by auxiliary-field quantum Monte Carlo (AFQMC) at 5.32, 5.88 and 6.50 Å³ per atom, in a supercell of 8 atoms at one k-point, with a basis made from PBEsol's orbitals. VASP carried it to the infinite crystal by the random-phase approximation (RPA) on Hartree–Fock orbitals.", "The errors are judged from the walk's noise, and from our tests on other crystals against measurements and in larger supercells. The curve's shape is r²SCAN's: the volume takes only its slope from AFQMC, and the bulk modulus its curvature too."], "structure": {"cell": {"a": 3.61}, "sites": [["B", "4a", 0, 0, 0], ["N", "4c", 0.25, 0.25, 0.25]], "relaxed_in": "r²SCAN", "starting_structure": "a measured one from the Crystallography Open Database"}, "values": {"volume_by_AFQMC_in_Å³_per_atom": 5.86, "correction_by_AFQMC_to_the_volume_in_%": -0.3, "bulk_modulus_by_AFQMC_in_GPa": 390}, "notes_on_the_results": {"notes": ["Volume by AFQMC: 5.86 ± 0.06 Å³ per atom, with the atoms at rest, which is 0.3% smaller than r²SCAN's 5.88. That makes a = 3.607 ± 0.013 Å. The difference is no more than the error, so it doesn't settle which volume is the larger.", "Bulk modulus by AFQMC: 390 ± 24 GPa, at that volume. On the same path r²SCAN gives 391 GPa, at its own volume.", "From the smallest volume to the largest, AFQMC's energy changes by 0 meV per atom, and r²SCAN's by −8. Of AFQMC's, Hartree–Fock gives 30, the RPA's correlation 30 and the walk −60.", "Found in the same way, and set against r²SCAN's, the volume with Hartree–Fock alone is about 1% smaller, and with the RPA on Hartree–Fock orbitals it is about 2% smaller."], "on_the_method": {"uncertainty_of_the_calculation": {"bulk modulus": "24 GPa", "volume": "0.06 Å³ per atom"}}}, "run_times": {"this_calculation": ["Our DFT code, PBEsol ground state (2 atoms, 252 k-points): 1 s on 4 vCPUs (AMD EPYC).", "Our DFT code, r²SCAN relaxation in a fixed cell, 3 runs (2 atoms, 15×15×15 k-mesh, 1 step): 2 to 3 s each on 4 vCPUs (Intel Xeon), summing to 7 s.", "Our DFT code, free-projection AFQMC energy with its PBEsol orbitals, 3 runs (8 atoms, 1 k-point, 32 correlated electrons, 104 orbitals): from 84 s (statistical error of 0.6 meV per atom) to 3.5 min (statistical error of 0.5 meV per atom) on 16 vCPUs (Intel Xeon), summing to 8.4 min."]}}